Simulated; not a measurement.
{"formula": "Cu2Au3Zn2", "space_group": "C2/m", "property": "relaxed structure and formation energy", "method": {"name": "r²SCAN", "program": "dft", "known_error": "On alloys and other crystals with few anions or none in our tests, it missed measured formation enthalpies by 0.05 eV per atom and volumes by 1.5% on average. Its competing phases and elements may have used any of our builds. Put on one zero, their energies agreed within 0.13 meV per atom in nine of ten, but about one magnetic run in fifty ended in another state."}, "notes": ["The values with spin–orbit coupling rest on a further run, with no atom moved. All the others leave it out.", "The hull is built from a list of measured and predicted phases of these elements, in the same method. Most of those were relaxed by a learned potential and then loosely by DFT, which in a few left the potential's cell as it was.", "In our tests the cohesive energies of 22 transition metals missed by 0.4 eV per atom on average, and a compound carries its elements' errors in proportion.", "The states at the Fermi level are averaged over about 0.1 eV.", "A label such as Au1 counts that element's sites, in the structure's order.", "The formation energy is relative to fcc Cu, fcc Au and hcp Zn.", "Our list of phases has no other structure of this formula, so none was compared."], "values": {"formation_energy_eV_per_atom": -0.098, "energy_above_hull_meV_per_atom": 58, "cohesive_energy_eV_per_atom": 3.1, "band_gap_eV": 0.0, "states_at_fermi_level_per_eV_per_atom": 0.25, "unenhanced_sommerfeld_coefficient_mJ_per_K2_per_mol_of_atoms": 0.58, "density_g_per_cm3": 13.28, "volume_Å3_per_atom": 15.16, "magnetic_order": "none", "formation_energy_with_spin_orbit_eV_per_atom": -0.106, "band_gap_with_spin_orbit_eV": 0.0, "states_at_fermi_level_with_spin_orbit_per_eV_per_atom": 0.25, "dimensions_of_bonding": 3, "is_polar": false, "nearest_neighbours_Å": {"Cu–Cu": 2.54, "Cu–Zn": 2.56, "Cu–Au": 2.62}, "neighbours": {"Cu": "3 Cu (1 at 2.54 and 2 at 2.81 Å), 4 Zn (2 at 2.56 and 2 at 2.63 Å) and 4 Au (2 at 2.62 and 2 at 2.75 Å)", "Au1": "2 Cu at 2.62 Å, 4 Zn at 2.70 Å and 6 Au (2 at 2.81 and 4 at 2.93 Å) [cuboctahedron]", "Au2": "3 Cu (1 at 2.62 and 2 at 2.75 Å), 3 Zn (2 at 2.67 and 1 at 2.90 Å) and 4 Au (2 at 2.81 and 2 at 2.93 Å)", "Zn": "4 Cu (2 at 2.56 and 2 at 2.63 Å), 5 Au (2 at 2.67, 2 at 2.70 and 1 at 2.90 Å) and 2 Zn at 2.81 Å"}, "lowest_mixture_of_other_formulas": [{"formula": "CuAu2Zn", "space_group": "Fm-3m", "share_of_atoms": 0.571, "formation_energy_eV_per_atom": -0.153, "structure_is_from": "the Materials Project"}, {"formula": "Cu2AuZn", "space_group": "P4/mmm", "share_of_atoms": 0.286, "formation_energy_eV_per_atom": -0.124, "structure_is_from": "Alexandria"}, {"formula": "AuZn", "space_group": "P2_13", "share_of_atoms": 0.143, "formation_energy_eV_per_atom": -0.232, "structure_is_by_analogy": true}], "energy_above_that_mixture_meV_per_atom": 58}, "structure": {"cell": {"a": 12.403, "b": 2.81, "c": 6.529, "beta": 111.15}, "sites": [["Cu", "4i", 0.0835, 0, 0.4308], ["Au", "2a", 0, 0, 0], ["Au", "4i", 0.2841, 0, 0.755], ["Zn", "4i", 0.3956, 0, 0.2288]], "relaxed_in": "r²SCAN", "before_relaxation": {"source": "a calculated one from the Alexandria database", "space_group": "P-1", "cell": {"a": 2.873, "b": 6.443, "c": 6.559, "alpha": 69.08, "beta": 88.88, "gamma": 77.64}, "sites": [["Cu", "2i", 0.0906, 0.8353, 0.4319], ["Au", "1a", 0, 0, 0], ["Au", "2i", 0.2797, 0.4291, 0.7509], ["Zn", "2i", 0.3967, 0.2142, 0.2251]]}}, "notes_on_the_results": {"notes": ["DFT reaches this structure both by itself and after a learned potential has taken the relaxation's first steps. No distortion of lower symmetry was looked for, except any that an order of spins or orbitals brings, so the crystal may be unstable against one.", "The crystal's relaxation began in space group P-1 with 7 atoms in the primitive cell, and ended within 0.03 Å of the higher symmetry of space group C2/m.", "The AuZn in the mixture lies 10 meV per atom below a measured form, which is in space group Pm-3m (COD 1510322).", "No lower state came from starting with parallel spins."]}, "run_times": {"relaxation_and_ground_state": ["The learned potential PET-MAD, first guess at the structure, which DFT may not use (7 atoms): 9 s on 4 vCPUs (Intel Xeon).", "r²SCAN single point, 3 runs (7 atoms): from 26 s (96 k-points, spin-polarised) to 27 s (360 k-points, light settings) on 4 vCPUs (Intel Xeon), summing to 80 s.", "r²SCAN single point, 2 runs (7 atoms, 360 k-points, spin-polarised, light settings): 11 to 12 s each on 16 vCPUs (Intel Xeon).", "r²SCAN relaxation, 3 runs (7 atoms): from 8 s (160 k-points, 5 steps) to 56 s (960 k-points, 8 steps) on 16 vCPUs (Intel Xeon), summing to 1.7 min.", "r²SCAN single point with band energies (7 atoms, 420 k-points, bands at 1,195 k-points): 23 s on 16 vCPUs (Intel Xeon).", "r²SCAN single point with density of states (7 atoms, 200 k-points, 1,600-point k-mesh for the density of states): 11 s on 16 vCPUs (Intel Xeon).", "r²SCAN+SOC single point with density of states (7 atoms, 200 k-points, 1,600-point k-mesh for the density of states): 65 s on 16 vCPUs (Intel Xeon).", "Together these used 65 vCPU-minutes."]}}